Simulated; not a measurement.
{"formula": "Mg5Ni4Cu", "space_group": "P4/mmm", "property": "plasma frequency and Fermi velocity", "method": {"name": "r²SCAN", "program": "The DFT code and BoltzTraP2 26.3.1", "known_error": "In our tests on 28 metals, its plasma frequencies missed the measured ones by 13% in the median and were mostly too high, most of all in the magnets Fe and FeSn, at 1.7 and 2.6 times the measured."}, "notes": ["BoltzTraP2 interpolated the bands from 9545 irreducible k-points. The sums over the Fermi surface are at 300 K, without spin–orbit coupling. The plasma frequency is Drude's, unscreened. All electrons are taken to have one mean free path λ, which isn't calculated. Correlations that make electrons heavier are left out.", "These are the figures of the magnetic order that is given, and can change much with that order."], "caution": "The crystal's structure or ground state is in some doubt; see the notes after the results.", "values": {"plasma_frequency_eV": 4.98, "rms_fermi_velocity_1e5_m_per_s": 6.05, "resistivity_times_mean_free_path_1e-16_ohm_m2": 12.8, "lowest_plasma_frequency_eV": 4.61, "highest_plasma_frequency_eV": 5.16, "resistivity_times_mean_free_path_along_best_axis_1e-16_ohm_m2": 11.5, "resistivity_times_mean_free_path_along_worst_axis_1e-16_ohm_m2": 16.3}, "structure": {"cell": {"a": 2.999, "c": 15.557}, "sites": [["Mg", "1a", 0, 0, 0], ["Mg", "2g", 0, 0, 0.196], ["Mg", "2g", 0, 0, 0.3932], ["Ni", "2h", 0.5, 0.5, 0.0974], ["Ni", "2h", 0.5, 0.5, 0.2934], ["Cu", "1d", 0.5, 0.5, 0.5]], "relaxed_in": "r²SCAN", "starting_structure": "a calculated one from the Alexandria database"}, "ground_state": {"method": "r²SCAN", "program": "dft", "energy_above_hull_meV_per_atom": 60, "magnetic_order": "antiferromagnetic", "kind_of_order_is_decided_in_this_method": false}, "notes_on_the_results": {"notes": ["The plasma frequency is 5.16 eV in the ab plane and 4.61 along c, with a root mean square of 4.98. On their own k-mesh, these sums have 0.36 states per eV and atom at the Fermi level.", "The resistivity times λ is 11.5 × 10⁻¹⁶ Ω m² in the ab plane and 16.3 along c, with a harmonic mean of 12.8.", "The remaining notes are on the crystal's structure and ground state.", "The magnetic order is undecided, since the lowest states are too close to rank with confidence. DFT often gives a metal weak moments that the real one lacks, so this one's may not be real."]}, "run_times": {"this_property": ["r²SCAN single point with band energies, 63 runs (20 atoms, 338 k-points, spin-polarised): from 35 s (bands at 42 k-points) to 2.2 min (bands at 315 k-points) on 16 vCPUs (AMD EPYC), summing to 94 min.", "BoltzTraP2, band interpolation and Boltzmann transport, 5 runs (20 atoms, 50 bands): from 11 s (42 irreducible k-points) to 30 s (1,328 irreducible k-points) on 4 vCPUs (AMD EPYC), summing to 94 s.", "BoltzTraP2, band interpolation and Boltzmann transport, 2 runs (20 atoms, 50 bands): 96 s (3,472 irreducible k-points) and 12 min (9,545 irreducible k-points) on 32 vCPUs (AMD EPYC).", "Together these used 32 vCPU-hours."]}}